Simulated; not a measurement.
{"formula": "HgZnSeS", "space_group": "R3m", "property": "relaxed structure and formation energy", "method": {"name": "r²SCAN+rVV10", "program": "dft", "known_error": "On compounds with a large volume per atom in our tests, it missed measured formation enthalpies by 0.06 eV per atom and volumes by 1.7% on average. Its competing phases and elements may have used any of our builds. Put on one zero, their energies agreed within 0.13 meV per atom in nine of ten, but about one magnetic run in fifty ended in another state."}, "notes": ["A learned potential took the relaxation's first steps, and DFT finished it. No distortion of lower symmetry was looked for, except any that an order of spins or orbitals brings, so the crystal may be unstable against one.", "The values with spin–orbit coupling rest on a further run, with no atom moved. All the others leave it out.", "The hull is built from a list of measured and predicted phases of these elements, in the same method. Most of those were relaxed by a learned potential and then loosely by DFT, which in a few left the potential's cell as it was.", "Our list of phases has no other structure of this formula, so none was compared.", "Without spin–orbit coupling, a narrow gap in r²SCAN+rVV10 of a compound of Sb, Te, Hg or Tl can be too wide as well as too narrow."], "caution": "Some of these results are doubtful; see the notes after them.", "values": {"formation_energy_eV_per_atom": -0.529, "energy_above_hull_meV_per_atom": 84, "cohesive_energy_eV_per_atom": 2.58, "band_gap_eV": 0.61, "gap_is_direct": true, "least_direct_gap_eV": 0.61, "density_g_per_cm3": 6.55, "volume_Å3_per_atom": 23.91, "magnetic_order": "none", "formation_energy_with_spin_orbit_eV_per_atom": -0.536, "band_gap_with_spin_orbit_eV": 0.57, "least_direct_gap_with_spin_orbit_eV": 0.57, "dimensions_of_bonding": 3, "is_polar": true, "nearest_neighbours_Å": {"Zn–S": 2.31, "Zn–Se": 2.47, "Hg–S": 2.54}, "neighbours": {"Hg": "3 S at 2.54 Å and 1 Se at 2.63 Å [HgS₃Se tetrahedron, angles 106 to 112°]", "Zn": "1 S at 2.31 Å and 3 Se at 2.47 Å [ZnSSe₃ tetrahedron]", "Se": "3 Zn at 2.47 Å and 1 Hg at 2.63 Å", "S": "1 Zn at 2.31 Å and 3 Hg at 2.54 Å"}, "lowest_mixture_of_other_formulas": [{"formula": "HgSe", "space_group": "P3_221", "share_of_atoms": 0.5, "formation_energy_eV_per_atom": -0.254, "structure_is_from": "the Materials Project"}, {"formula": "ZnS", "space_group": "F-43m", "share_of_atoms": 0.5, "formation_energy_eV_per_atom": -0.973, "structure_is_from": "the Materials Project"}], "energy_above_that_mixture_meV_per_atom": 84}, "structure": {"cell": {"a": 4.069, "c": 20.016}, "sites": [["Hg", "3a", 0, 0, 0], ["Zn", "3a", 0, 0, 0.4971], ["Se", "3a", 0, 0, 0.8687], ["S", "3a", 0, 0, 0.3819]], "relaxed_in": "r²SCAN+rVV10", "before_relaxation": {"source": "a calculated one from the Alexandria database", "space_group": "R3m", "cell": {"a": 4.143, "c": 20.313}, "sites": [["Hg", "3a", 0, 0, 0], ["Zn", "3a", 0, 0, 0.4964], ["Se", "3a", 0, 0, 0.8682], ["S", "3a", 0, 0, 0.3811]]}}, "notes_on_the_results": {"notes": ["With a gap as narrow as this crystal's, r²SCAN+rVV10 can put the wrong valley lowest, as it does in Ge.", "Through its 1 Se and 3 S, Hg shares corners with 6 Hg (Hg–S–Hg 106°) and 6 Zn. Through its 3 Se and 1 S, Zn shares corners with 6 Hg and 6 Zn (Zn–Se–Zn 111°).", "The formation energy is relative to solid Hg, hcp Zn, trigonal Se and orthorhombic S₈.", "The HgSe in the mixture lies 24 meV per atom below its usual form, which is in space group F-43m (COD 9000047).", "No moments survive from a start with parallel spins.", "The band gap is direct, at Γ."]}, "run_times": {"relaxation_and_ground_state": ["The learned potential PET-MAD, first guess at the structure, which DFT may not use (4 atoms): 13 s on 4 vCPUs (Intel Xeon).", "r²SCAN+rVV10 single point, 4 runs (4 atoms): from 6 s (500 k-points) to 12 s (108 k-points, spin-polarised) on 4 vCPUs, summing to 31 s.", "r²SCAN+rVV10 relaxation (4 atoms, 196 k-points, 6 steps): 10 s on 4 vCPUs (Intel Xeon 6975P-C).", "r²SCAN+rVV10 single point with band energies, 2 runs (4 atoms, 256 k-points): 7 s (bands at 3 k-points) and 9 s (bands at 150 k-points) on 4 vCPUs.", "r²SCAN+rVV10+SOC single point with band energies (4 atoms, 108 k-points, bands at 7 k-points): 11 s on 4 vCPUs (Intel Xeon Platinum 8488C).", "Together these used 5.4 vCPU-minutes."]}}